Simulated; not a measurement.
{"formula": "K2UMoO6", "space_group": "I4/mmm", "property": "Bader charges", "method": {"name": "r²SCAN+U (U = 1 eV on uranium and 2.7 eV on Mo), with Bader's analysis of the density", "program": "our DFT code", "known_error": "In our tests on over 100 crystals, our DFT code's and VASP's mean charges of an element differed by 0.01 e in the median, and by about 0.3 e at most, in perchlorates, where our DFT code's match a calculation with all the electrons."}, "notes": ["A Bader charge is not an oxidation state: in a salt it's usually smaller, and in an alloy it also counts how the atoms share the space.", "Our own script averages the atoms' charges, and gives any maximum of the density on a bond between two like atoms of a non-metal or metalloid to those atoms.", "The values leave out spin–orbit coupling.", "The remaining notes are on the crystal's structure and ground state.", "The gap in r²SCAN+U may be too narrow, but a U on Mo or W can also open a gap in a crystal that is really a metal.", "r²SCAN+U can choose the wrong magnetic order, or give one to a crystal that really has none.", "With a U, an order of the d orbitals can distort a crystal far more than it really does."], "values": {"mean_charges_e": {"K": 0.85, "U": 2.98, "Mo": 2.43, "O": -1.18}, "mean_basin_volumes_Å3": {"K": 16.8, "U": 14.1, "Mo": 10.5, "O": 13.7}}, "structure": {"cell": {"a": 5.83, "c": 8.268}, "sites": [["K", "4d", 0, 0.5, 0.25], ["U", "2a", 0, 0, 0], ["Mo", "2b", 0, 0, 0.5], ["O", "4e", 0, 0, 0.246], ["O", "8h", 0.2572, 0.2572, 0]], "relaxed_in": "r²SCAN+U (U = 1 eV on uranium and 2.7 eV on Mo)", "starting_structure": "a calculated one from the Alexandria database"}, "ground_state": {"method": "r²SCAN+U", "program": "our DFT code", "energy_above_hull_meV_per_atom": 77, "magnetic_order": "antiferromagnetic"}, "notes_on_the_results": {"notes": ["The remaining notes are on the crystal's structure and ground state.", "The crystal's structure is within 0.1 Å of space group Fm-3m.", "The crystal's relaxation began in space group Fm-3m with 10 atoms in the primitive cell, and didn't keep that symmetry."]}, "run_times": {"this_property": ["Our DFT code, r²SCAN+U single point with Bader charges (20 atoms, 150 k-points, spin-polarised): 83 s on 16 vCPUs (Intel Xeon)."]}}